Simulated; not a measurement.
{"material": "amorphous Co₅₆B₂₈Hf₁₀Ni₆", "nominal_atomic_percent": {"B": 28.0, "Co": 56.0, "Hf": 10.0, "Ni": 6.0}, "how_its_cells_were_made": "The learned potential PET-OMat-S 1.0 cooled 4 melts of about 100 atoms (starting temperature 3600 to 4000 K) at 99 to 110 K/ps, with its pressure corrected to DFT's, to 45% of their starting temperature, and then to 300 K in a few ps. VASP, in r²SCAN at one k-point, with collinear spin from a ferromagnetic start, then relaxed each glass's atoms and volume at 0 K. So fast a quench leaves more disorder than a real glass has, and the composition may really crystallise or unmix.", "cell": "Number 4 of 4. One cell's values scatter about the glass's.", "atoms_in_the_cell": {"B": 28, "Co": 56, "Hf": 10, "Ni": 6}, "structure": {"method": "A learned potential's quench, relaxed in r²SCAN by VASP.", "cubic_cell_side_angstrom": 10.058, "positions_angstrom": {"B": [[7.86, 1.52, 1.78], [9.12, 8.29, 4.06], [1.5, 5.15, 1.52], [3.82, 5.39, 8.48], [7.41, 5.27, 1.79], [2.64, 6.35, 4.02], [5.53, 5.25, 6.7], [5.14, 9.99, 7.31], [6.52, 10.03, 4.17], [7.4, 5.65, 3.64], [9.26, 2.91, 5.24], [3.98, 6.89, 1.07], [8.87, 8.26, 0.98], [2.7, 7.89, 0.24], [0.28, 3.85, 8.06], [8.13, 2.02, 6.33], [7.04, 7.85, 5.9], [7.62, 1.76, 9.79], [2.55, 9.25, 2.53], [4.29, 0.44, 5.58], [4.68, 1.23, 0.96], [2.7, 1.75, 3.43], [9.75, 3.2, 2.8], [5.88, 9.45, 2.6], [1.92, 0.78, 7.03], [6.29, 7.16, 9.39], [7.61, 8.48, 9.72], [2.93, 3.5, 3.58]], "Co": [[8.13, 9.49, 5.33], [8.39, 1.51, 4.18], [0.46, 5.8, 6.35], [0.4, 6.81, 0.73], [9.55, 4.87, 1.74], [6.23, 1.53, 3.0], [6.11, 6.24, 5.15], [4.19, 7.28, 9.11], [7.0, 8.04, 3.82], [4.17, 4.0, 7.09], [0.24, 10.0, 4.27], [5.74, 5.29, 8.75], [1.23, 9.21, 0.58], [1.47, 4.85, 3.55], [2.29, 0.67, 5.12], [4.24, 8.94, 1.29], [0.68, 6.96, 4.27], [8.15, 9.66, 2.56], [2.3, 7.21, 2.17], [2.76, 0.91, 1.54], [8.32, 4.23, 9.46], [1.69, 7.61, 8.54], [0.75, 2.27, 4.08], [5.36, 8.86, 5.44], [5.61, 7.5, 7.3], [0.2, 0.96, 2.18], [9.31, 4.69, 4.3], [1.03, 1.57, 0.11], [10.05, 1.24, 6.27], [8.52, 6.74, 5.09], [8.93, 0.2, 0.25], [1.66, 3.07, 1.95], [6.29, 2.98, 0.78], [6.59, 7.99, 1.36], [1.98, 4.95, 7.97], [4.15, 0.14, 3.52], [7.79, 3.46, 2.66], [6.25, 1.13, 5.82], [2.57, 8.44, 4.41], [8.59, 6.9, 2.51], [9.98, 5.89, 8.63], [9.48, 8.19, 9.05], [3.48, 5.0, 2.12], [4.26, 2.63, 2.33], [3.92, 4.88, 4.6], [0.87, 4.05, 9.95], [6.49, 0.31, 0.84], [8.9, 3.94, 6.82], [9.19, 2.66, 0.86], [0.56, 0.06, 8.41], [1.66, 2.36, 8.19], [9.15, 2.1, 8.46], [4.26, 2.38, 4.76], [8.01, 6.41, 0.16], [0.34, 8.57, 2.52], [3.23, 9.19, 6.81]], "Hf": [[3.33, 6.63, 6.35], [0.46, 8.51, 6.38], [6.69, 3.65, 5.03], [6.54, 3.07, 7.9], [3.6, 3.27, 9.82], [7.78, 6.19, 7.46], [3.19, 0.02, 9.14], [7.77, 10.03, 7.79], [1.89, 3.45, 5.9], [4.72, 7.22, 3.32]], "Ni": [[5.58, 5.78, 0.88], [5.76, 9.03, 9.1], [2.57, 5.83, 0.03], [5.42, 1.3, 9.08], [3.88, 1.63, 7.13], [5.73, 4.61, 2.91]]}}, "density": {"method": "The volume that VASP's r²SCAN gave after the learned potential's quench.", "known_error": "Against 31 measured amorphous metals it was 3% high on average, and its root-mean-square error in a change was 9%.", "g_per_cm3": 9.37}}